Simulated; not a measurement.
{"formula": "Mg2HfPt", "space_group": "F-43m", "property": "relaxed structure and formation energy", "method": {"name": "r²SCAN", "program": "dft", "known_error": "On alloys and other crystals with few anions or none in our tests, it missed measured formation enthalpies by 0.05 eV per atom and volumes by 1.5% on average. Its competing phases and elements may have used any of our builds. Put on one zero, their energies agreed within 0.13 meV per atom in nine of ten, but about one magnetic run in fifty ended in another state."}, "notes": ["A learned potential took the relaxation's first steps, and DFT finished it. No distortion of lower symmetry was looked for, except any that an order of spins or orbitals brings, so the crystal may be unstable against one.", "The values with spin–orbit coupling rest on a further run, with no atom moved. All the others leave it out.", "The hull is built from a list of measured and predicted phases of these elements, in the same method. Most of those were relaxed by a learned potential and then loosely by DFT, which in a few left the potential's cell as it was.", "In our tests the cohesive energies of 22 transition metals missed by 0.4 eV per atom on average, and a compound carries its elements' errors in proportion.", "A label such as Mg1 counts that element's sites, in the structure's order.", "The formation energy is relative to hcp Mg, hcp Hf and fcc Pt.", "Our list of phases has no other structure of this formula, so none was compared.", "In an intermetallic compound, boride, carbide or silicide of a transition metal, the gap in r²SCAN can be too wide as well as too narrow."], "caution": "Some of these results are doubtful; see the notes after them.", "structure": {"cell": {"a": 6.568}, "sites": [["Mg", "4a", 0, 0, 0], ["Mg", "4c", 0.25, 0.25, 0.25], ["Hf", "4b", 0.5, 0.5, 0.5], ["Pt", "4d", 0.75, 0.75, 0.75]], "relaxed_in": "r²SCAN", "before_relaxation": {"source": "a calculated one from the Open Quantum Materials Database", "space_group": "F-43m", "cell": {"a": 6.584}, "sites": [["Mg", "4a", 0, 0, 0], ["Mg", "4c", 0.25, 0.25, 0.25], ["Hf", "4b", 0.5, 0.5, 0.5], ["Pt", "4d", 0.75, 0.75, 0.75]]}}, "values": {"formation_energy_eV_per_atom": -0.57, "energy_above_hull_meV_per_atom": 71, "cohesive_energy_eV_per_atom": 4.44, "band_gap_eV": 0.11, "gap_is_direct": false, "least_direct_gap_eV": 0.49, "density_g_per_cm3": 9.9, "volume_Å3_per_atom": 17.71, "magnetic_order": "none", "formation_energy_with_spin_orbit_eV_per_atom": -0.574, "band_gap_with_spin_orbit_eV": 0.13, "least_direct_gap_with_spin_orbit_eV": 0.61, "dimensions_of_bonding": 3, "is_polar": false, "nearest_neighbours_Å": {"Mg–Hf": 2.84, "Mg–Mg": 2.84, "Mg–Pt": 2.84}, "neighbours": {"Mg1": "4 Pt at 2.84 Å, 4 Mg at 2.84 Å and 6 Hf at 3.28 Å", "Mg2": "4 Mg at 2.84 Å, 4 Hf at 2.84 Å and 6 Pt at 3.28 Å", "Hf": "10 Mg (4 at 2.84 and 6 at 3.28 Å) and 4 Pt at 2.84 Å", "Pt": "10 Mg (4 at 2.84 and 6 at 3.28 Å) and 4 Hf at 2.84 Å"}, "lowest_mixture_of_other_formulas": [{"formula": "MgHfPt", "space_group": "Pnma", "share_of_atoms": 0.75, "formation_energy_eV_per_atom": -0.855, "structure_is_by_analogy": true}, {"formula": "Mg", "share_of_atoms": 0.25}], "energy_above_that_mixture_meV_per_atom": 71}, "notes_on_the_results": {"notes": ["With a gap as narrow as this crystal's, r²SCAN can put the wrong valley lowest, as it does in Ge.", "No moments survive from a start with parallel spins.", "The band gap is indirect, from L to X. The least direct gap lies at X."]}, "run_times": {"relaxation_and_ground_state": ["The learned potential PET-MAD, first guess at the structure, which DFT may not use (4 atoms): 16 s on 4 vCPUs (AMD EPYC).", "r²SCAN single point, 5 runs (4 atoms): from 4 s (6×6×6 k-mesh) to 6 s (6×6×6 k-mesh, light settings) on 4 vCPUs, summing to 27 s.", "r²SCAN relaxation (4 atoms, 7×7×7 k-mesh, 4 steps): 8 s on 4 vCPUs (Intel Xeon).", "r²SCAN single point with band energies, 2 runs (4 atoms, 7×7×7 k-mesh): 6 s (bands at 6 k-points) and 7 s (bands at 72 k-points) on 4 vCPUs (AMD EPYC).", "r²SCAN+SOC single point with band energies (4 atoms, 6×6×6 k-mesh, bands at 9 k-points): 8 s on 4 vCPUs (AMD EPYC).", "Together these used 4.8 vCPU-minutes."]}}